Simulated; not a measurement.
{"formula": "FeRhSe4", "space_group": "P2_1/c", "property": "relaxed structure and formation energy", "method": {"name": "r²SCAN", "program": "dft", "known_error": "On magnetic metals in our tests, it missed measured formation enthalpies by 0.08 eV per atom and volumes by 2% on average. Its competing phases and elements may have used any of our builds. Put on one zero, their energies agreed within 0.13 meV per atom in nine of ten, but about one magnetic run in fifty ended in another state."}, "notes": ["A learned potential took the relaxation's first steps, and DFT finished it. No distortion of lower symmetry was looked for, except any that an order of spins or orbitals brings, so the crystal may be unstable against one.", "The hull is built from a list of measured and predicted phases of these elements, in the same method. Most of those were relaxed by a learned potential and then loosely by DFT, which in a few left the potential's cell as it was.", "In our tests the cohesive energies of 22 transition metals missed by 0.4 eV per atom on average, and a compound carries its elements' errors in proportion.", "The states at the Fermi level are averaged over about 0.1 eV.", "A label such as Se1 counts that element's sites, in the structure's order.", "Our list of phases has no other structure of this formula, so none was compared.", "Without a U, r²SCAN can turn an insulating sulfide or selenide with moments into a metal, as r²SCAN did GaV₄S₈ in our tests, though most such metals had no gap in HSE06 either.", "r²SCAN can give a metal moments that are too large, or that the real one lacks, and can choose the wrong order."], "structure": {"cell": {"a": 6.081, "b": 6.011, "c": 6.043, "beta": 89.41}, "sites": [["Fe", "2a", 0, 0, 0], ["Rh", "2d", 0.5, 0, 0.5], ["Se", "4e", 0.1196, 0.1191, 0.6186], ["Se", "4e", 0.3783, 0.6197, 0.6218]], "relaxed_in": "r²SCAN", "before_relaxation": {"source": "a calculated one, made by putting other elements into a structure from the Materials Project or the Crystallography Open Database and relaxing it with the learned potential PET-OMat", "space_group": "P2_1/c", "cell": {"a": 5.924, "b": 5.927, "c": 5.927, "beta": 90.27}, "sites": [["Fe", "2a", 0, 0, 0], ["Rh", "2d", 0.5, 0, 0.5], ["Se", "4e", 0.1152, 0.131, 0.6322], ["Se", "4e", 0.3649, 0.6184, 0.6174]]}}, "values": {"formation_energy_eV_per_atom": -0.374, "energy_above_hull_meV_per_atom": 66, "cohesive_energy_eV_per_atom": 3.74, "band_gap_eV": 0.0, "states_at_fermi_level_per_eV_per_atom": 0.25, "unenhanced_sommerfeld_coefficient_mJ_per_K2_per_mol_of_atoms": 0.59, "density_g_per_cm3": 7.14, "volume_Å3_per_atom": 18.4, "magnetic_order": "antiferromagnetic", "kind_of_order_is_decided_in_this_method": true, "net_moment_μB_per_formula_unit": 0.0, "dimensions_of_bonding": 3, "is_polar": false, "nearest_neighbours_Å": {"Se–Se": 2.5, "Fe–Se": 2.51, "Rh–Se": 2.51}, "neighbours": {"Fe": "6 Se (4 at 2.51 and 2 at 2.53 Å) [FeSe₆ octahedron, angles 85 to 95°]", "Rh": "6 Se (4 at 2.51 and 2 at 2.52 Å) [RhSe₆ octahedron, angles 85 to 95°]", "Se1": "1 Se at 2.50 Å, 2 Fe at 2.51 Å and 1 Rh at 2.52 Å", "Se2": "2 Rh at 2.51 Å, 1 Se at 2.53 Å and 1 Fe at 2.53 Å"}, "lowest_mixture_of_other_formulas": [{"formula": "Rh3Se8", "space_group": "R-3", "share_of_atoms": 0.611, "formation_energy_eV_per_atom": -0.457, "structure_is_from": "the Materials Project"}, {"formula": "Fe4Se5", "space_group": "P4/n", "share_of_atoms": 0.375, "formation_energy_eV_per_atom": -0.429, "structure_is_from": "our own calculations"}, {"formula": "Se", "share_of_atoms": 0.014}], "energy_above_that_mixture_meV_per_atom": 66}, "notes_on_the_results": {"notes": ["Through its 6 Se, Fe shares corners with 4 Fe (Fe–Se–Fe 116°) and 8 Rh. Through its 6 Se, Rh shares corners with 8 Fe and 4 Rh (Rh–Se–Rh 116°).", "The formation energy is relative to ferromagnetic bcc Fe, fcc Rh and trigonal Se.", "It has no gap, as the valence and conduction bands overlap, by at least 0.34 eV."]}, "run_times": {"relaxation_and_ground_state": ["r²SCAN single point (12 atoms, 48 k-points, spin-polarised): 17 s on 4 vCPUs (AMD EPYC).", "r²SCAN single point, 32 runs: from 9 s (12 atoms, 250 k-points, light settings) to 1.9 min (24 atoms, 135 k-points, spin-polarised, light settings) on 16 vCPUs (AMD EPYC), summing to 18 min.", "r²SCAN relaxation, 5 runs (spin-polarised): from 31 s (12 atoms, 200 k-points, 6 steps) to 1.8 min (24 atoms, 100 k-points, 6 steps) on 16 vCPUs (AMD EPYC), summing to 5.3 min.", "r²SCAN single point, 4 runs (spin-polarised, light settings): from 4.8 min (24 atoms, 128 k-points) to 9.8 min (12 atoms, 250 k-points) on 16 vCPUs (AMD EPYC), summing to 33 min.", "r²SCAN single point with band energies, 3 runs (12 atoms, 392 k-points, spin-polarised): from 45 s (bands at 37 k-points) to 82 s (bands at 482 k-points) on 16 vCPUs (AMD EPYC), summing to 2.9 min.", "Together these used 16 vCPU-hours."]}}